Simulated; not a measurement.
{"formula": "Cu4AlSi", "space_group": "Cmcm", "property": "plasma frequency and Fermi velocity", "method": {"name": "r²SCAN", "program": "The DFT code and BoltzTraP2 26.3.1", "known_error": "In our tests on 28 metals, its plasma frequencies missed the measured ones by 13% in the median and were mostly too high, most of all in the magnets Fe and FeSn, at 1.7 and 2.6 times the measured."}, "notes": ["BoltzTraP2 interpolated the bands from 4325 irreducible k-points. The sums over the Fermi surface are at 300 K, without spin–orbit coupling. The plasma frequency is Drude's, unscreened. All electrons are taken to have one mean free path λ, which isn't calculated. Correlations that make electrons heavier are left out."], "structure": {"cell": {"a": 3.571, "b": 17.255, "c": 4.961}, "sites": [["Cu", "4a", 0, 0, 0], ["Cu", "4c", 0, 0.4253, 0.25], ["Cu", "8f", 0, 0.1481, 0.0017], ["Al", "4c", 0, 0.2725, 0.25], ["Si", "4c", 0, 0.5778, 0.25]], "relaxed_in": "r²SCAN", "starting_structure": "a calculated one from the Alexandria database"}, "values": {"plasma_frequency_eV": 6.94, "rms_fermi_velocity_1e5_m_per_s": 9.16, "resistivity_times_mean_free_path_1e-16_ohm_m2": 9.74, "lowest_plasma_frequency_eV": 5.5, "highest_plasma_frequency_eV": 7.75, "resistivity_times_mean_free_path_along_best_axis_1e-16_ohm_m2": 8.09, "resistivity_times_mean_free_path_along_worst_axis_1e-16_ohm_m2": 14.9}, "ground_state": {"method": "r²SCAN", "program": "dft", "energy_above_hull_meV_per_atom": 81, "magnetic_order": "none"}, "notes_on_the_results": {"notes": ["The plasma frequency is 7.75 eV along a, 7.37 along c and 5.50 along b, with a root mean square of 6.94. On their own k-mesh, these sums have 0.28 states per eV and atom at the Fermi level.", "The resistivity times λ is 8.09 × 10⁻¹⁶ Ω m² along a, 8.52 along c and 14.9 along b, with a harmonic mean of 9.74."]}, "run_times": {"this_property": ["r²SCAN single point with band energies, 15 runs (12 atoms, 336 k-points): from 10 s (bands at 98 k-points) to 30 s (bands at 721 k-points) on 16 vCPUs, summing to 4.8 min.", "BoltzTraP2, band interpolation and Boltzmann transport, 4 runs (12 atoms, 8 bands): from 15 s (98 irreducible k-points) to 25 s (1,610 irreducible k-points) on 4 vCPUs (Intel Xeon), summing to 78 s.", "BoltzTraP2, band interpolation and Boltzmann transport (12 atoms, 8 bands, 4,325 irreducible k-points): 88 s on 32 vCPUs (AMD EPYC).", "Together these used 2.1 vCPU-hours."]}}